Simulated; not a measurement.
{"formula": "La3Pd6Zn2Al", "space_group": "P-3m1", "property": "relaxed structure and formation energy", "method": {"name": "r²SCAN", "program": "dft", "known_error": "On alloys and other crystals with few anions or none in our tests, it missed measured formation enthalpies by 0.05 eV per atom and volumes by 1.5% on average. Its competing phases and elements may have used any of our builds. Put on one zero, their energies agreed within 0.13 meV per atom in nine of ten, but about one magnetic run in fifty ended in another state."}, "notes": ["A learned potential took the relaxation's first steps, and DFT finished it. No distortion of lower symmetry was looked for, except any that an order of spins or orbitals brings, so the crystal may be unstable against one.", "The hull is built from a list of measured and predicted phases of these elements, in the same method. Most of those were relaxed by a learned potential and then loosely by DFT, which in a few left the potential's cell as it was.", "In our tests the cohesive energies of 22 transition metals missed by 0.4 eV per atom on average, and a compound carries its elements' errors in proportion.", "The states at the Fermi level are averaged over about 0.1 eV.", "A label such as La1 counts that element's sites, in the structure's order.", "Our list of phases has no other structure of this formula, so none was compared."], "structure": {"cell": {"a": 5.726, "c": 8.765}, "sites": [["La", "1a", 0, 0, 0], ["La", "2d", "1/3", "2/3", 0.3671], ["Pd", "6i", 0.1722, 0.8278, 0.7157], ["Zn", "2d", "1/3", "2/3", 0.9613], ["Al", "1b", 0, 0, 0.5]], "relaxed_in": "r²SCAN", "before_relaxation": {"source": "a calculated one from the Alexandria database", "space_group": "P-3m1", "cell": {"a": 5.757, "c": 8.757}, "sites": [["La", "1a", 0, 0, 0], ["La", "2d", "1/3", "2/3", 0.3734], ["Pd", "6i", 0.1722, 0.8278, 0.7181], ["Zn", "2d", "1/3", "2/3", 0.9729], ["Al", "1b", 0, 0, 0.5]]}}, "values": {"formation_energy_eV_per_atom": -0.719, "energy_above_hull_meV_per_atom": 107, "cohesive_energy_eV_per_atom": 4.3, "band_gap_eV": 0.0, "states_at_fermi_level_per_eV_per_atom": 0.48, "unenhanced_sommerfeld_coefficient_mJ_per_K2_per_mol_of_atoms": 1.14, "density_g_per_cm3": 8.09, "volume_Å3_per_atom": 20.74, "magnetic_order": "none", "dimensions_of_bonding": 3, "is_polar": false, "nearest_neighbours_Å": {"Pd–Al": 2.55, "Pd–Zn": 2.68, "La–Pd": 2.95}, "neighbours": {"La1": "6 Pd at 3.02 Å and 6 Zn at 3.32 Å", "La2": "9 Pd (6 at 2.95 and 3 at 3.45 Å), 3 Al at 3.51 Å and 1 Zn at 3.56 Å", "Pd": "1 Al at 2.55 Å, 1 Zn at 2.68 Å, 4 Pd (2 at 2.77 and 2 at 2.96 Å) and 4 La (2 at 2.95, 1 at 3.02 and 1 at 3.45 Å)", "Zn": "3 Pd at 2.68 Å, 4 La (3 at 3.32 and 1 at 3.56 Å) and 3 Zn at 3.37 Å", "Al": "6 Pd at 2.55 Å"}, "lowest_mixture_of_other_formulas": [{"formula": "La6Pd13Zn4", "space_group": "Im-3m", "share_of_atoms": 0.479, "formation_energy_eV_per_atom": -0.825, "structure_is_from": "the Materials Project"}, {"formula": "La3Pd4Zn4", "space_group": "Immm", "share_of_atoms": 0.229, "formation_energy_eV_per_atom": -0.721, "structure_is_from": "the Materials Project"}, {"formula": "LaPd2Al", "space_group": "Pnma", "share_of_atoms": 0.167, "formation_energy_eV_per_atom": -0.905, "structure_is_by_analogy": true}, {"formula": "LaPd3Al2", "space_group": "Pnma", "share_of_atoms": 0.125, "formation_energy_eV_per_atom": -0.915, "structure_is_from": "OQMD"}], "energy_above_that_mixture_meV_per_atom": 107}, "notes_on_the_results": {"notes": ["The formation energy is relative to double hcp La, fcc Pd (ferromagnetic in r²SCAN, unlike the real metal; the moments lower that metal by about 10 meV per Pd atom), hcp Zn and fcc Al.", "No lower state came from starting with parallel spins."]}, "run_times": {"relaxation_and_ground_state": ["The learned potential PET-MAD, first guess at the structure, which DFT may not use (12 atoms): 12 s on 4 vCPUs (AMD EPYC).", "r²SCAN single point, 5 runs (12 atoms): from 12 s (144 k-points, light settings) to 30 s (450 k-points) on 4 vCPUs (Intel Xeon), summing to 1.8 min.", "r²SCAN relaxation (12 atoms, 240 k-points, 6 steps): 17 s on 16 vCPUs (Intel Xeon).", "r²SCAN single point with band energies (12 atoms, 240 k-points, bands at 117 k-points): 15 s on 16 vCPUs (Intel Xeon).", "Together these used 17 vCPU-minutes."]}}